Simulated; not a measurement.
{"formula": "AlAs", "space_group": "F-43m", "property": "a dopant's or impurity's charge states, levels and formation energy", "of": {"defect": "Ni on Al's site"}, "series": ["Guests on Al's site in AlAs (F-43m)", "Ni on Al's site in different crystals"], "results": {"r²SCAN": {"method": {"name": "r²SCAN supercell at one k-point, searched from several starting structures in PBEsol, corrected for its size, and set against HSE06's band edges, with the energies of the states that are stable or nearly so from a larger supercell of 128 atoms", "program": "VASP 6.6.1 for the supercells and the alignment of the band edges, and our DFT code for the host's permittivities, gap in HSE06 and competing phases, with our own scripts for the search, the relaxations and the size correction", "known_error": "As it's run here, against 45 measured levels of 3d metals on a site (19 in Si or Ge), this method was 0.21 eV off on average, or 17% of the gap (101% at worst), and mostly too high, where guessing mid-gap is 24% off. Any that it didn't find in the gap (8) count as at its edge. That missed our pass mark, since it often mistook the change from one guest to another. As it's run here, 30 levels of 3d metals were 0.19 eV from measured ones on average, or 22% of their mean depth, and mostly too high. Any that it didn't find in the gap (1) count as at its edge. The tests of the method as it's run here weren't blind: the calculation, and our rules for which values count, were refined after results on those cases had been seen, though nothing was fitted to them. With earlier builds and no larger supercell, a blind test passed our mark on 28 levels of Ti to Cu, nearly all in tetrahedral semiconductors, whose depths were 0.18 eV from measured ones on average (21% of the mean depth), though both in gaps of over 3.5 eV were 0.8 eV too high. Formation energies were checked only for 8 interstitial 3d metals in Si, and were 0.43 eV (16%) from measured ones on average, and mostly too low.", "formation_energies": "They are VASP's, all lowered by 0.02 eV, which is our DFT code's difference from it on single points at a charge of −1, each with its own elements. That is because VASP's PAW files here are lighter."}, "values": {"host_band_gap_in_HSE06_eV": 2.09, "stable_charges": [0, -1, -2], "transition_levels": [{"charges": "0/-1", "above_valence_band_eV": 0.87, "below_conduction_band_eV": 1.22}, {"charges": "-1/-2", "above_valence_band_eV": 2.04, "below_conduction_band_eV": 0.05}], "formation_energy_with_fermi_level_at_valence_band_top_eV": {"+1": 1.7, "0": 1.69, "-1": 2.56, "-2": 4.59, "-3": 7.54}, "formation_energy_with_fermi_level_in_mid_gap_eV": 1.51, "growth_for_these_energies": {"favours_the_defect": "most", "chemical_potentials_from_elements_at_0_K_eV": {"Ni": -0.36, "Al": -1.02}, "in_equilibrium_with": ["solid NiAs₂ from the Materials Project", "solid Ni₁₁As₈ from the Materials Project"]}, "unpaired_electrons": {"0": null, "-1": 2, "-2": 1}}, "bader_charges": {"method": "Bader's partition of r²SCAN's density in our DFT code, on VASP's structures and spins, in units of e. They are usually much smaller than formal charges.", "by_the_cell's_charge": {"0": {"guest": 0.42, "atom_that_it_replaces": 2.11, "nearest_neighbours": [{"element": "As", "count": 4, "mean_charge": -1.68, "in_the_perfect_crystal": -2.11}]}, "−1": {"guest": 0.41, "atom_that_it_replaces": 2.11, "nearest_neighbours": [{"element": "As", "count": 4, "mean_charge": -1.81, "in_the_perfect_crystal": -2.11}]}, "−2": {"guest": 0.22, "atom_that_it_replaces": 2.11, "nearest_neighbours": [{"element": "As", "count": 4, "mean_charge": -1.88, "in_the_perfect_crystal": -2.11}]}}}, "second_code": {"method": "Our DFT code repeated the stable states in r²SCAN as single points on VASP's structures and spins, with its own PAW files and its own energies of the elements. It then searched each for a lower electronic state, with the spin free and the atoms held. The structures, the band edges, any change in a larger supercell and any hydrogen-like estimate are taken from the first calculation, so those aren't checked.", "levels_above_valence_band": {"(0/−1)": {"VASP_eV": 0.87, "dft_eV": 0.86, "difference_as_percent_of_the_gap": -0.6}, "(−1/−2)": {"VASP_eV": 2.04, "dft_eV": 2.06, "difference_as_percent_of_the_gap": 0.9}}, "formation_energy_from_the_elements_in_mid_gap": {"VASP_eV": 2.19, "dft_eV": 2.17, "difference_as_percent": -0.8}, "search_by_charge": {"0": "It found no state more than 0.05 eV lower.", "−1": "It found no state more than 0.05 eV lower.", "−2": "It found no state more than 0.05 eV lower."}}}, "HSE06": {"method": {"name": "HSE06 supercell at one k-point, with the atoms relaxed from where r²SCAN left them after a search in PBEsol, and corrected for its size, with r²SCAN's changes of energy in a larger supercell of 128 atoms", "program": "Our DFT code, after the semilocal runs in VASP 6.6.1, with our own scripts for the search, the relaxations and the size correction", "known_error": "As it's run here, against 45 measured levels of 3d metals on a site (19 in Si or Ge), this method was 0.18 eV off on average, or 16% of the gap (101% at worst), where guessing mid-gap is 24% off. Any that it didn't find in the gap (7) count as at its edge. That missed our pass mark, since it often mistook the change from one guest to another. As it's run here, 30 levels of 3d metals were 0.18 eV from measured ones on average, or 21% of their mean depth. Any that it didn't find in the gap (5) count as at its edge. The tests of the method as it's run here weren't blind: the calculation, and our rules for which values count, were refined after results on those cases had been seen, though nothing was fitted to them."}, "values": {"host_band_gap_eV": 2.09, "stable_charges": [0, -1, -2], "transition_levels": [{"charges": "0/-1", "above_valence_band_eV": 0.53, "below_conduction_band_eV": 1.55}, {"charges": "-1/-2", "above_valence_band_eV": 1.97, "below_conduction_band_eV": 0.12}], "capture_of_a_carrier": {"charge_before": 0, "captures": "electron", "zero_phonon_line_eV": 1.55, "relaxation_energy_eV": 0.21, "mean_phonon_energy_meV": 31, "huang_rhys_factor": 6.8, "classical_barrier_to_nonradiative_capture_eV": 2.13, "emission_peak_if_radiative_eV": 1.34, "emission_width_at_300_K_eV": 0.26}}}, "DD-RSH-CAM": {"method": {"name": "DD-RSH-CAM supercell at one k-point, with the atoms relaxed from where r²SCAN left them after a search in PBEsol, and corrected for its size, with r²SCAN's changes of energy in a larger supercell of 128 atoms", "program": "Our DFT code, after the semilocal runs in VASP 6.6.1, with our own scripts for the search, the relaxations and the size correction", "known_error": "As it's run here, against 42 measured levels of 3d metals on a site (19 in Si or Ge), this method was 0.23 eV off on average, or 19% of the gap (89% at worst), where guessing mid-gap is 24% off. Any that it didn't find in the gap (7) count as at its edge. That missed our pass mark, since it often mistook the change from one guest to another. It gave no value for 3 more. As it's run here, 27 levels of 3d metals were 0.44 eV from measured ones on average, or 51% of their mean depth. We count that as a miss. Any that it didn't find in the gap (7) count as at its edge. It gave no value for 3 more, which may be the harder ones. The tests of the method as it's run here weren't blind: the calculation, and our rules for which values count, were refined after results on those cases had been seen, though nothing was fitted to them."}, "values": {"stable_charges": null, "transition_levels": null}}}, "formation_energy_from_the_elements_in_mid_gap": {"about": "The guest comes from its element at 0 K, and any atom that it replaces returns to its own, so no compound limits their chemical potentials. The Fermi level is in the middle of HSE06's gap, and each method has its own lowest charge there. The elements have r²SCAN's structures and magnetic orders in each method, but for weak moments and moves worth under 0.05 eV, and any change that r²SCAN found in a larger supercell is added in each. Unless it's noted otherwise, the r²SCAN and rev-vdW-DF2 values are VASP's, shifted by our DFT code's difference from it on single points in r²SCAN. The HSE06 value comes from the same code and supercells as its levels, with no dispersion forces. The rev-vdW-DF2 value comes from single points in VASP on r²SCAN's structures and spins, at each charge within 0.5 eV of the lowest in r²SCAN. HSE06's and rev-vdW-DF2's formation energies haven't been checked against measurements. HSE06's value rests on elemental Ni, and a hybrid is poorly suited to a magnetic metal.", "r²SCAN": {"program": "VASP, shifted towards our DFT code", "charge": -1, "energy_eV": 2.17}, "HSE06": {"program": "our DFT code", "charge": -1, "energy_eV": 1.62, "by_charge_with_fermi_level_at_valence_band_top_eV": {"0": 2.13, "−1": 2.67, "−2": 4.63}}, "rev-vdW-DF2": {"program": "VASP, shifted towards our DFT code", "charge": -1, "energy_eV": 2.25}, "agreement": {"on_the_sign": "they agree", "spread_eV": 0.63, "spread_as_percent_of_the_mean_size": 31}}, "explaining_quantities": {"about": "These are for the first supercell, and the charges that came out stable, except those whose energy is only an estimate. Each functional relaxes from the last one's structure, and stops once it's predicted to gain under 8 meV more (16 in r²SCAN, after its first step), so distances may be a few hundredths of an Å off its own minimum, or still the last one's. One k-point can split bonds that should be equal, by as much as 6% for a soft centre in a narrow gap, and so a splitting of that size doesn't show a real distortion. A guest's move off its site may be false too. Orbitals are Kohn–Sham ones at the supercell's one k-point, which misses the band edges, and count from that functional's own valence-band top with no correction for the cell's charge, so they aren't transition levels. The nearest atoms needn't all be bonded.", "host_band_edges_on_r²SCAN's_structure_with_the_mean_potentials_aligned": {"r²SCAN": {"valence_band_top_eV": 0.0, "conduction_band_bottom_eV": 1.81}, "HSE06": {"valence_band_top_eV": -0.24, "conduction_band_bottom_eV": 1.85}}, "host_static_permittivity_in_r²SCAN_principal_values": [10.2, 10.2, 10.2], "r²SCAN": {"moments_and_shares": "within VASP's atomic spheres", "nearest_atoms_of_the_replaced_atom_Å": {"As": [2.46, 2.46, 2.46, 2.46]}, "by_charge": {"0": {"is_settled": false, "nearest_atoms_Å": {"As": [2.38, 2.38, 2.38, 2.38]}, "guest_off_its_site_Å": 0.05, "largest_move_of_a_host_atom_Å": 0.11, "the_cell's_moment_μB": 3, "moment_on_the_guest_μB": 1.35, "highest_filled_orbital": {"eV": 0.15, "percent_on_the_guest": 16}, "lowest_empty_orbital": {"eV": 0.61, "percent_on_the_guest": 72}}, "-1": {"nearest_atoms_Å": {"As": [2.36, 2.36, 2.4, 2.41]}, "guest_off_its_site_Å": 0.12, "largest_move_of_a_host_atom_Å": 0.12, "the_cell's_moment_μB": 2, "moment_on_the_guest_μB": 1.24, "highest_filled_orbital": {"eV": 0.31, "percent_on_the_guest": 21}, "lowest_empty_orbital": {"eV": 1.32, "percent_on_the_guest": 78}}, "-2": {"nearest_atoms_Å": {"As": [2.34, 2.34, 2.36, 2.36]}, "guest_off_its_site_Å": 0.04, "largest_move_of_a_host_atom_Å": 0.13, "the_cell's_moment_μB": 1, "moment_on_the_guest_μB": 0.77, "highest_filled_orbital": {"eV": 1.46, "percent_on_the_guest": 81}, "lowest_empty_orbital": {"eV": 2.06, "percent_on_the_guest": 80}}}}, "HSE06": {"moments_and_shares": "Hirshfeld's and Voronoi's, in our DFT code", "nearest_atoms_of_the_replaced_atom_Å": {"As": [2.46, 2.46, 2.46, 2.46]}, "by_charge": {"0": {"nearest_atoms_Å": {"As": [2.39, 2.4, 2.41, 2.41]}, "guest_off_its_site_Å": 0.07, "largest_move_of_a_host_atom_Å": 0.11, "the_cell's_moment_μB": 3, "moment_on_the_guest_μB": 1.58, "highest_filled_orbital": {"eV": 0.0, "percent_on_the_guest": 4}, "lowest_empty_orbital": {"eV": 0.88, "percent_on_the_guest": 25}}, "-1": {"nearest_atoms_Å": {"As": [2.4, 2.4, 2.43, 2.43]}, "guest_off_its_site_Å": 0.12, "largest_move_of_a_host_atom_Å": 0.1, "the_cell's_moment_μB": 2, "moment_on_the_guest_μB": 1.5, "highest_filled_orbital": {"eV": 0.12, "percent_on_the_guest": 6}, "lowest_empty_orbital": {"eV": 2.21, "percent_on_the_guest": 61}}, "-2": {"nearest_atoms_Å": {"As": [2.36, 2.37, 2.39, 2.39]}, "guest_off_its_site_Å": 0.04, "largest_move_of_a_host_atom_Å": 0.1, "the_cell's_moment_μB": 1, "moment_on_the_guest_μB": 0.92, "highest_filled_orbital": {"eV": 0.89, "percent_on_the_guest": 48}, "lowest_empty_orbital": {"eV": 2.75, "percent_on_the_guest": 1}}}}, "DD-RSH-CAM": {"moments_and_shares": "Hirshfeld's and Voronoi's, in our DFT code", "nearest_atoms_of_the_replaced_atom_Å": {"As": [2.46, 2.46, 2.46, 2.46]}, "by_charge": {"0": {"is_settled": false, "nearest_atoms_Å": {"As": [2.45, 2.45, 2.52, 2.52]}, "guest_off_its_site_Å": 0.12, "largest_move_of_a_host_atom_Å": 0.07, "the_cell's_moment_μB": 1, "moment_on_the_guest_μB": 1.8, "highest_filled_orbital": {"eV": -0.14, "percent_on_the_guest": 2}, "lowest_empty_orbital": {"eV": 0.62, "percent_on_the_guest": 6}}, "-1": {"is_settled": false, "nearest_atoms_Å": {"As": [2.46, 2.47, 2.48, 2.48]}, "guest_off_its_site_Å": 0.1, "largest_move_of_a_host_atom_Å": 0.08, "the_cell's_moment_μB": 2, "moment_on_the_guest_μB": 1.86, "highest_filled_orbital": {"eV": 0.06, "percent_on_the_guest": 4}, "lowest_empty_orbital": {"eV": 2.84, "percent_on_the_guest": 2}}}}}, "structure": {"host": {"relaxed_in": "r²SCAN", "relaxed_by": "our DFT code", "cell": {"a": 5.679}, "sites": [["Al", "4a", 0, 0, 0], ["As", "4c", 0.25, 0.25, 0.25]], "starting_structure": "a measured one from the Crystallography Open Database"}, "defect_in_r²SCAN": {"supercell_vectors_Å": [[-8.518, 0.0, 8.518], [0.0, 8.518, 8.518], [-8.518, 8.518, 0.0]], "the_16_nearest_atoms_from_the_guest_by_charge_Å": {"0, not settled": [["As", -1.36, 1.4, -1.36], ["As", 1.36, 1.41, 1.36], ["As", 1.39, -1.34, -1.4], ["As", -1.4, -1.34, 1.39], ["Al", 2.83, -2.79, 0.0], ["Al", 0.0, -2.79, 2.83], ["Al", -0.01, -2.79, -2.84], ["Al", -2.84, -2.79, -0.01], ["Al", 2.82, 0.05, 2.82], ["Al", -2.83, 0.05, -2.83], ["Al", 2.83, 0.06, -2.84], ["Al", -2.84, 0.06, 2.83], ["Al", -0.01, 2.87, 2.82], ["Al", 0.0, 2.87, -2.82], ["Al", 2.82, 2.87, -0.01], ["Al", -2.82, 2.87, 0.0]], "-1": [["As", 1.43, 1.23, 1.43], ["As", -1.42, 1.25, -1.42], ["As", -1.34, -1.46, 1.36], ["As", 1.36, -1.46, -1.34], ["Al", -2.83, 2.69, -0.03], ["Al", -0.03, 2.69, -2.83], ["Al", 0.04, 2.69, 2.84], ["Al", 2.84, 2.69, 0.04], ["Al", -2.8, -0.12, 2.82], ["Al", 2.82, -0.12, -2.81], ["Al", -2.84, -0.1, -2.84], ["Al", 2.86, -0.11, 2.86], ["Al", -2.8, -2.91, 0.02], ["Al", 0.03, -2.91, -2.81], ["Al", 2.82, -2.92, -0.01], ["Al", -0.01, -2.92, 2.82]], "-2": [["As", -1.36, 1.32, -1.37], ["As", 1.36, 1.33, 1.37], ["As", -1.34, -1.41, 1.33], ["As", 1.33, -1.41, -1.34], ["Al", 2.8, 2.78, 0.05], ["Al", -2.8, 2.77, -0.06], ["Al", -0.06, 2.77, -2.8], ["Al", 0.05, 2.78, 2.8], ["Al", -2.79, -0.07, 2.79], ["Al", 2.79, -0.07, -2.8], ["Al", 2.8, 0.01, 2.8], ["Al", -2.8, 0.01, -2.81], ["Al", 2.79, -2.85, -0.05], ["Al", -0.05, -2.85, 2.8], ["Al", -2.81, -2.85, 0.04], ["Al", 0.04, -2.85, -2.81]]}}}, "notes": {"on all the methods": ["Charges from +1 to −3 were calculated, in a supercell of 54 atoms whose images lie 12.0 Å apart. There, at one mean-value k-point, away from Γ, VASP relaxed 38 defect structures with PBEsol, and then, with r²SCAN, the best at each charge that the defect held. A relaxation stops, often at its first step in the second functional, once it is predicted to gain under 4 meV more in the first or 8 meV in the second (16 after its first step), and that gain is counted. One that runs out of steps may have up to 50 meV left. The size correction (after Kumagai and Oba) uses a static permittivity of 10.3. Of the structures in PBEsol, 16 began from random distortions, at charges of +1, 0, −1 and −2. Where PBEsol left other forms near the best there, the lowest few were relaxed in r²SCAN too. That stage found no clearly lower state that is counted.", "Every value leaves out spin–orbit coupling, which in r²SCAN narrows the host's gap by 0.09 eV (5%).", "The host was relaxed with its symmetry kept. On a coarser k-mesh that both codes took, VASP's gap with the supercell's PAW files differs from our DFT code's in HSE06 by +0.011 eV (+0.5%), and in DD-RSH-CAM by +0.055 eV (+2.5%). The conduction-band bottom is set by our DFT code's gap, so depths below it from VASP's cells would change by as much against VASP's own.", "DD-RSH-CAM's share of exact exchange comes from the electronic permittivity in r²SCAN, and wasn't made self-consistent.", "The search can still miss a lower structure. In 91 settled defects of a random sample, twelve further random starting structures at each charge that they held lowered the least energy at some Fermi level by over 0.1 eV in 11, in r²SCAN's first supercell. The median of those falls was 0.4 eV (17% of the gap), and the largest 1.9 eV. Counting unstable charges too, 27 of 424 states fell by over 0.1 eV. This record's values include no such further random structures.", "To scale any error here, 0.1 eV is 4.8% of this crystal's gap in HSE06. The tests and other runs of ours that the methods' notes cite mostly used earlier builds of the programs."], "on r²SCAN": ["Aligned by the mean electrostatic potential, HSE06's valence-band top lies 0.24 eV below r²SCAN's, and its conduction-band bottom 0.05 eV above r²SCAN's, whose gap is 1.81 eV with the supercell's settings. Unless it is said below, a deep level stays put while those edges move, so its depth changes by that edge's shift.", "With r²SCAN, VASP also relaxed the states that are stable or nearly so in a larger supercell, of 128 atoms whose images lie 16.1 Å apart, and corrected them likewise. That changed their energies by +0.11 eV at +1, −0.02 eV at 0, +0.05 eV at −1 and +0.03 eV at −2. The results include those changes, while the structures and the relaxation that follows a capture are the first cell's. Any other charge takes the change of the nearest one that was repeated. Counting from the valence-band top, the first cell alone gave (+1/0) at 0.12 eV; (0/−1) at 0.80 eV; (−1/−2) at 2.06 eV.", "No positive state was found to be stable in the gap (though the crossing (+1/0) lies only 0.01 eV inside the valence band).", "At a charge of −1, with two unpaired electrons and 79% of the atoms' spin on one Ni, it has 4 As at 2.36 to 2.41 Å, where Al had 4 As at 2.46 Å. At a charge of −2, with one unpaired electron and 86% of the atoms' spin on one Ni, it has 4 As at 2.35 Å, where Al had 4 As at 2.46 Å. At a charge of 0, with three unpaired electrons and 64% of the atoms' spin on one Ni, it has 4 As at 2.38 Å, where Al had 4 As at 2.46 Å.", "Of that relaxation, 0.04 eV is the correction for the cell's size, mostly for the ions' polarisation beyond it. The motion and its forces are only those within the cell. By the forces that set off that motion, the phonons' mean energy is 34 meV, and so the Huang–Rhys factor is 6.2. That makes the band 0.20 eV wide at half its height in the cold, and 0.26 eV at 300 K. The two states' parabolas cross 1.2 eV up, which is the classical barrier to capture without light. Any error in HSE06's gap passes into these energies. Stiff modes rule the phonons' mean energy, so the Huang–Rhys factor is a lower bound. This isn't the light of a transition within Ni's own d or f shells, which wasn't calculated. In our tests of an earlier version of this method in GaN, emission peaks were 0.15 to 0.9 eV too low, or 4 to 26% of its gap.", "Where Ni has a partly filled d or f shell, its levels are less sure, since r²SCAN misplaces such a shell. The spin isn't settled, since in the first supercell, with one unpaired electron the charge of 0 lies only about 0.12 eV higher than with three. That near the conduction-band bottom, and at so high a charge, (−1/−2) may not lie in the gap at all, given the error of the correction for the cell's size.", "The size correction reaches 1.7 eV in the first supercell, so the energy at a charge of −3 is less sure.", "The chemical potentials rest on energies at 0 K in r²SCAN, by our DFT code, of the elements, the host and any competing phases, each relaxed within its symmetry and searched for lower magnetic states in small cells. Those phases were picked from lists of known and predicted crystals by earlier calculations and learned potentials' estimates, so one may have been missed. Unmeasured cells that seem to be only the host with a little of the guest weren't counted.", "Only the nearest neighbours are listed, so longer bonds may be left out."], "on HSE06": ["Our DFT code then relaxed the perfect cell and seven of the defect's structures in HSE06, on the same lattice. The perfect cell's atoms hardly moved. The valence-band top is the perfect cell's highest level, moved by HSE06's step from its k-point to the true top, and the gap of 2.1 eV is HSE06's by our DFT code.", "At each structure's end our DFT code searched for a lower electronic state, with the net spin free. The atoms were held in that search, so it can miss a state that is lower only once they have moved. For the states that count it found none more than 0.03 eV lower.", "With r²SCAN, VASP also relaxed the states that are stable or nearly so in a larger supercell, of 128 atoms whose images lie 16.1 Å apart, and corrected them likewise. That changed their energies by +0.11 eV at +1, −0.02 eV at 0, +0.05 eV at −1 and +0.03 eV at −2. HSE06 wasn't run in that cell, and its energies at those charges are given the same changes. Any other charge takes the change of the nearest one that was repeated.", "As the Fermi level rises through the gap, the defect's charge goes from 0 to −1, then −2. (0/−1) lies 0.53 eV above the valence-band top and 1.55 eV below the conduction-band bottom. (−1/−2) lies 1.97 eV above the valence-band top and 0.12 eV below the conduction-band bottom. No positive state was found to be stable in the gap (though the crossing (+1/0) lies only 0.11 eV inside the valence band).", "Counting from the valence-band top, the study from r²SCAN's energies, in the same gap, has (0/−1) at 0.87 eV; (−1/−2) at 2.04 eV.", "At a charge of −1, with two unpaired electrons and 75% of the atoms' spin on one Ni, it has 4 As at 2.40 to 2.43 Å, where Al had 4 As at 2.46 Å. At a charge of 0, with three unpaired electrons and 53% of the atoms' spin on one Ni, it has 4 As at 2.40 Å, where Al had 4 As at 2.46 Å. At a charge of −2, with one unpaired electron and 90% of the atoms' spin on one Ni, it has 4 As at 2.38 Å, where Al had 4 As at 2.46 Å.", "The defect's own relaxation in HSE06 gained 0.03 eV at +1, 0.03 eV at 0, 0.03 eV at −1, 0.03 eV at −2 and 0.01 eV at −3.", "At a charge of 0 the defect can capture an electron from the conduction-band bottom, which frees 1.55 eV. The atoms then move, by 2.4 amu^½ Å in mass-weighted distance, and give 0.21 eV to phonons, so the emission peaks at 1.34 eV. Of that relaxation, 0.04 eV is the correction for the cell's size, mostly for the ions' polarisation beyond it. The motion and its forces are only those within the cell. By the forces that set off that motion, the phonons' mean energy is 31 meV, and so the Huang–Rhys factor is 6.8. That makes the band 0.19 eV wide at half its height in the cold, and 0.26 eV at 300 K. The two states' parabolas cross 2.1 eV up, which is the classical barrier to capture without light. Any error in HSE06's gap passes into these energies. Stiff modes rule the phonons' mean energy, so the Huang–Rhys factor is a lower bound. This isn't the light of a transition within Ni's own d or f shells, which wasn't calculated. This hybrid's light, as it's calculated here, wasn't checked against measurement.", "Where Ni has a partly filled d or f shell, its levels are less sure, since its starting structures and spins come from semilocal functionals, and a hybrid too can misplace such a shell. That near the conduction-band bottom, and at so high a charge, (−1/−2) may not lie in the gap at all, given the error of the correction for the cell's size.", "Only the nearest neighbours are listed, so longer bonds may be left out."], "on DD-RSH-CAM": ["Our DFT code then relaxed the perfect cell and seven of the defect's structures in DD-RSH-CAM, on the same lattice. The perfect cell's atoms hardly moved. The valence-band top is the perfect cell's highest level, moved by DD-RSH-CAM's step from its k-point to the true top, and the gap of 2.2 eV is DD-RSH-CAM's by our DFT code. DD-RSH-CAM's share of exact exchange falls from 100% at short range to 12% at long range, which is the inverse of the crystal's electronic permittivity, and is half way between at 0.4 Å.", "At each structure's end our DFT code searched for a lower electronic state, with the net spin free. The atoms were held in that search, so it can miss a state that is lower only once they have moved. At a charge of −3 it found a state 1.33 eV lower, with a net moment of 0.0 μB, which isn't counted, since a carrier is in a band or a wide orbital there, which gains too much by exchange with itself in so small a cell.", "With r²SCAN, VASP also relaxed the states that are stable or nearly so in a larger supercell, of 128 atoms whose images lie 16.1 Å apart, and corrected them likewise. That changed their energies by +0.11 eV at +1, −0.02 eV at 0, +0.05 eV at −1 and +0.03 eV at −2. DD-RSH-CAM wasn't run in that cell, and its energies at those charges are given the same changes. Any other charge takes the change of the nearest one that was repeated.", "Its levels in DD-RSH-CAM aren't settled, since at a charge of 0 a carrier has a wide orbital, which in so small a cell gains up to 0.2 eV too much by exchange with itself.", "Counting from the valence-band top, the study from r²SCAN's energies, in HSE06's gap of 2.1 eV, has (0/−1) at 0.87 eV; (−1/−2) at 2.04 eV.", "These further numbers aren't settled. By DD-RSH-CAM's own states, at +1, 0, −1, −2 and −3, (0/−1) lies 0.53 eV above the valence-band top. The energy of so spread a hole depends on the cell. At its one k-point, the perfect crystal's highest filled level lies 0.13 eV below the valence-band top, and the hole gains up to 0.21 eV by exchange with itself."]}, "run_times": ["HSE06 single point, with a search for lower states, in our DFT code (54 atoms): 12 s on one H200.", "HSE06 relaxation, with a search for lower states, in our DFT code (54 atoms): 13 s on one H200.", "HSE06 band edges of the host in our DFT code (2 atoms): 5 s on 16 vCPUs (AMD EPYC).", "HSE06 relaxation, with a search for lower states, in our DFT code, 8 runs (54 atoms): 437 to 2,676 s each on 8 vCPUs (AMD EPYC, Intel Xeon).", "DD-RSH-CAM single point, with a search for lower states, in our DFT code (54 atoms): 23 s on one H200.", "DD-RSH-CAM relaxation, with a search for lower states, in our DFT code (54 atoms): 17 s on one H200.", "DD-RSH-CAM band edges of the host in our DFT code (2 atoms): 7 s on 16 vCPUs (AMD EPYC).", "DD-RSH-CAM relaxation, with a search for lower states, in our DFT code, 7 runs (54 atoms): 1,572 to 11,021 s each on 8 vCPUs (AMD EPYC, Intel Xeon).", "HSE06 single point, with a search for lower states, in our DFT code (54 atoms): 1,948 s on 8 vCPUs (Intel Xeon).", "HSE06 single point of a reference in our DFT code, 2 runs (1 atoms): 7 to 94 s each on 8 vCPUs (AMD EPYC).", "r²SCAN single point, with a search for lower states, in our DFT code, 4 runs (54 atoms): 71 to 280 s each on 8 vCPUs (AMD EPYC, Intel Xeon).", "r²SCAN single point of a reference in our DFT code, 2 runs (1 atoms): 4 s each on 8 vCPUs (AMD EPYC)."]}